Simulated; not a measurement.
{"formula": "V7Ge", "space_group": "I4/mmm", "property": "orbital make-up of the electronic states", "method": {"name": "r²SCAN, with Löwdin's projections of the states", "program": "our DFT code", "known_error": "In our tests on 61 crystals, our DFT code and VASP agreed within 0.05 eV on a centre and 1 point on a share nine times in ten, but another choice of orbitals often changes a share by 10 to 60% of itself, and typically moves a centre by 0.1 eV, or by 0.3 for an early metal's d and 0.7 for a metal's p."}, "notes": ["Our DFT code projects the states on free atoms' orbitals, made orthogonal by Löwdin's method, and our own script averages over energy, so counts and shares are approximate.", "A shell's centre is the mean energy of the middle 80% of its filled states, over all its element's atoms, and its marks are the means around their 10% and 90% points. Its count includes its share of the bonds, so a formally empty shell has one too.", "Energies are from the Fermi level, and states are counted down to −17 eV. A shell may have gaps between its marks, so its centre is a mean and needn't be a level. Weight in a distant band can pull a mark far out, and the centre too.", "Densities of states are of both spins, and are converged to about 5%, except beside narrow peaks and in dips. Those at the Fermi level are averaged over about 0.1 eV, so beside a steep edge they take in its tail.", "The rest of the states lies in shells that aren't named, such as most elements' outer s, or in no orbital, as between the atoms. Most metals' empty p shells aren't projected on, so their neighbours' counts and shares take in part of that weight."], "caution": "The crystal's structure or ground state is in some doubt; see the notes after the results.", "structure": {"cell": {"a": 4.239, "c": 12.024}, "sites": [["V", "2a", 0, 0, 0], ["V", "4e", 0, 0, 0.2492], ["V", "8g", 0, 0.5, 0.1307], ["Ge", "2b", 0, 0, 0.5]], "relaxed_in": "r²SCAN", "starting_structure": "a calculated one from the Alexandria database"}, "values": {"filled_shells": {"V 3d": {"electrons_per_atom": 4.0, "centre_eV": -1.48, "lower_mark_eV": -3.2, "upper_mark_eV": -0.4}, "Ge 4s": {"electrons_per_atom": 1.4, "centre_eV": -9.58, "lower_mark_eV": -10.2, "upper_mark_eV": -6.1}, "Ge 4p": {"electrons_per_atom": 3.3, "centre_eV": -3.66, "lower_mark_eV": -5.3, "upper_mark_eV": -1.2}}, "states_at_the_fermi_level_per_eV_per_atom": 0.89, "mean_states_per_eV_per_atom_in_ranges_from_the_fermi_level": {"−1.5 to 0 eV": 1.48, "−0.3 to 0 eV": 1.08, "0 to 0.3 eV": 0.92, "0 to 1.5 eV": 0.78}, "shares_at_the_fermi_level_percent": {"V 3d": 86, "Ge 4p": 3, "the rest": 11}, "states_at_the_fermi_level_per_eV_per_atom_of_its_element": {"V 3d": 0.87, "Ge 4s": 0.025, "Ge 4p": 0.2}}, "ground_state": {"method": "r²SCAN", "program": "our DFT code", "energy_above_hull_meV_per_atom": 55, "magnetic_order": "antiferromagnetic"}, "notes_on_the_results": {"notes": ["Within 1.5 eV of the Fermi level the density of states, per eV and atom and averaged over about 0.1 eV, is highest (1.78) at −0.80 eV. It stays above half of that from −1.88 to +0.03 eV, which reaches beyond those 1.5 eV. Within 1.5 eV of the Fermi level it is lowest (0.59) at +0.45 eV.", "The remaining notes are on the crystal's structure and ground state.", "The crystal lies 55 meV per atom above another structure of this formula, one built by analogy with a form of V₆CrGe, in space group Pm-3.", "Only some starts reach its moments, and DFT often gives such a metal moments that the real one lacks, so this one's may not be real.", "In its magnetic order, a distortion strains the crystal by up to 0.6% and shifts atoms by up to 0.02 Å, which is averaged out in the structure that is given."]}, "run_times": {"this_property": ["Our DFT code, r²SCAN single point with density of states (16 atoms, 405 k-points, 2,312-point k-mesh for the density of states, spin-polarised): 4.2 min on 16 vCPUs (AMD EPYC)."]}}